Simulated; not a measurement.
{"formula": "AgMnAuO4", "space_group": "Imma", "property": "altermagnetism and spin splitting", "method": {"name": "r²SCAN+U (U = 1.7 eV on Mn)", "program": "dft", "known_error": "Its classing of a given order agreed with a second analysis for all 137 antiferromagnets in our tests, and r²SCAN overstated the largest splitting by 40% in the one metal that we set against photoemission (Yang et al., arXiv:2405.12575)."}, "notes": ["These values belong to the calculated collinear order, which may well not be the real one, and another order would have others.", "The remaining notes are on the crystal's structure and ground state.", "A non-collinear magnetic order, of which none was calculated, may be lower.", "In our tests on oxides, the gap in r²SCAN with a U missed measured ones by 0.5 eV on average, and was about as often too wide as too narrow.", "r²SCAN+U can choose the wrong magnetic order, or give one to a crystal that really has none."], "structure": {"cell": {"a": 5.666, "b": 6.003, "c": 10.383}, "sites": [["Ag", "4e", 0, 0.25, 0.6152], ["Mn", "4c", 0.25, 0.25, 0.25], ["Au", "4a", 0, 0, 0], ["O", "8h", 0, 0.0458, 0.2612], ["O", "8i", 0.2227, 0.25, 0.058]], "relaxed_in": "r²SCAN+U (U = 1.7 eV on Mn)", "starting_structure": "a calculated one from the Alexandria database"}, "values": {"is_altermagnet": true, "largest_spin_moment_within_a_sphere_μB": 2.58, "wave_type": "d", "mean_splitting_in_the_top_1_eV_of_filled_states_eV": 0.045, "mean_splitting_in_the_bottom_1_eV_of_empty_states_eV": 0.052, "largest_splitting_in_those_filled_states_eV": 0.294, "is_clearly_below_other_sorts_of_order": false, "best_other_order_less_best_altermagnet_meV_per_magnetic_atom": null}, "ground_state": {"method": "r²SCAN+U", "program": "dft", "energy_above_hull_meV_per_atom": 112, "magnetic_order": "antiferromagnetic"}, "notes_on_the_results": {"notes": ["In the calculated order, spins are opposed in all of the Mn–Mn pairs at 2.83 Å. The real crystal's pattern can be another.", "It is an altermagnet, of d-wave type. No translation or inversion takes one spin's atoms to the other's, but a twofold rotation does. So the two spins' bands are split, with a sign that changes across two surfaces through Γ. Of the orders that were searched, the best that isn't an altermagnet came out no higher than it. That compares the best order of each sort on the structure and k-points of the search's rougher runs, and so leaves out what each gains by relaxing. An order that alternates from cell to cell is no altermagnet. For each of the 4 distinct ways to double the cell, the one that is most like this order was also run, with no atom moved from this order's own relaxed structure. The lowest of those, which alternates across the (101) planes, lies 1 meV per Mn higher.", "The splittings leave out spin–orbit coupling, and are between each band and the same band of the other spin at its k-point. A mean splitting is over a mesh of 1,009 k-points that is skewed to keep off the planes where symmetry allows no splitting. The largest splitting found in the top 1 eV of the filled states is 0.29 eV, between −0.55 and −0.26 eV from the valence top, at a point near k = (0.41, 0.01, 0.56). Bands are paired in order of energy, which understates a splitting where they cross. Here k is in the reciprocal axes of the conventional cell."]}, "run_times": {"this_property": ["r²SCAN+U single point with band energies (14 atoms, 240 k-points, bands at 504 k-points, spin-polarised): 49 s on 16 vCPUs (AMD EPYC).", "r²SCAN+U single point, 5 runs (spin-polarised): from 10 s (14 atoms, 128 k-points) to 33 s (28 atoms, 64 k-points) on 16 vCPUs (AMD EPYC), summing to 1.9 min.", "Together these used 44 vCPU-minutes."]}}